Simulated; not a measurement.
{"material": "amorphous SiO₂/largely crystalline HfO₂ with an oxide layer of 75% Ge and 25% Sr", "family": "dipole layers between amorphous silica and largely crystalline hafnia", "design": {"dopant": "Ge", "codopant": "Sr", "share": 25}, "added_cations_1e14_per_cm2": {"Ge": 5.44, "Sr": 1.81}, "method": "Learned potentials made this structure. NEP89 quenched the two films, and PET-MAD relaxed them, and then, with every mass set to 25 u, melted the middle of the stack at 5000 K, held it at 3200 K for 4.5 ps, cooled it to 1400 K in 9 ps and then to 100 K, and relaxed it. r²SCAN at 500 eV (PAW, Γ point, dipole correction) then relaxed it for up to 12 steps, towards 0.12 eV/Å. Atoms tagged 0 stayed where the potentials put them, and those tagged 2 moved as one body. The undoped stacks' and crystalline oxides' values were calculated beforehand in the DFT code, with the same PAW files. A threshold shift is the vacuum step of a blank, which is the same stack with a layer of HfO₂, less this stack's.", "check_against_measurements": "This method missed its check: for six elements, differences between mean shifts were 0.32 V off, where 0.25 was allowed and predicting no change gives 0.44. That supports a large change's direction, and not its size. The other quantities are unchecked. No measured shift was compared for Ge. Measured with Sr alone, in other stacks: the most negative of five caps of unknown dose (Kirsch et al., Applied Physics Letters, 2008), whose shifts were 0.25 to 0.6 V in size (Sivasubramani et al., VLSI Symposium 2007).", "limits": "There is no silicon channel, gate metal or fixed charge, and the layer was put at the interface by hand. The potentials have no explicit long-range electrostatics. PET-MAD's energies favour large dipoles more than r²SCAN's do, so it probably exaggerates differences between layers. The slab's free faces can set its gap. The melt's height is fixed by an assumed volume for each oxide, which the added thickness mostly repeats.", "note": "This is one small glass. Its step scatters from glass to glass by 0.6 to 1.2 V, depending on the layer, so only the mean of many is a prediction. A state's shares are as the DFT code divides it among the atoms, and another division would give other shares.", "zero_of_the_shifts": "The blank only adds HfO₂ to HfO₂, which should shift nothing, yet its vacuum step lies 0.26 ± 0.05 V from that of the stack with no layer, for an unknown cause. So the zero of these shifts is unsure by about that much, and those from the blank were mostly more negative than the measured ones.", "threshold_shift_of_all_cells_V": {"mean": -0.5, "standard_error": 0.07, "cells": 128, "mean_from_the_stack_with_no_layer": -0.235}, "r2SCAN": {"vacuum_step_hafnia_less_silica_eV": -1.982, "slab_gap_eV": 3.675, "highest_filled_state_shares": {"Si": 0.04, "O": 0.96, "Hf": 0.0, "Ge": 0.0, "Sr": 0.0}, "lowest_empty_state_shares": {"Si": 0.01, "O": 0.54, "Hf": 0.33, "Ge": 0.09, "Sr": 0.03}, "threshold_shift_V": 0.13, "largest_force_left_eV_per_angstrom": 0.202, "dopants": {"Ge": {"effective_coordination_number": 4.15, "oxygen_bond_angstrom": 1.775, "share_of_its_oxygens_on_Si": 0.4, "share_of_its_oxygens_on_Hf": 0.4}, "Sr": {"effective_coordination_number": 6.19, "oxygen_bond_angstrom": 2.592, "share_of_its_oxygens_on_Si": 0.38, "share_of_its_oxygens_on_Hf": 0.46}}, "Si_O_Si_bridges": 43, "oxygens_on_one_Si": 11, "O_O_bonds": 0}, "structure_from_the_learned_potentials": {"cell_angstrom": [10.5, 10.5, 29.0], "elements": "Si Si Si O O O O O Si O O O O O O O O O Si O Si O O O Si O O O O O Si O Si O O Si Si O Si Si Si O O O Si O O O Si O O Si O Si Si O O O O O O O O Si O O O Si Si O Si Si Hf O O Hf Hf O Hf O O O O O O Hf O Hf O Hf Hf O O Hf Hf O O O O Hf O O Hf O O O O Hf Hf Hf O Hf O O O O O Hf O O O O O Hf O Hf Hf O Hf O O O Hf O Hf O O O O O Hf O O O Ge O O O O Sr O Ge O O Ge O O Ge O O O O O Ge Ge Sr", "tags": "1010001100100101101101001010101101011000111101100110110100011001010110001221222122211212222212121222111211211122111121211121212211112222212111211111111111111111111111", "positions_angstrom": [[4.933, 8.218, 11.248], [5.356, 6.507, 5.866], [5.424, 1.863, 9.191], [4.18, 5.397, 5.705], [1.628, 4.806, 5.633], [1.114, 8.47, 7.8], [4.713, 3.154, 9.752], [7.447, 5.578, 11.938], [8.049, 5.33, 6.078], [6.78, 2.412, 8.531], [5.276, 4.221, 12.123], [6.089, 2.103, 6.014], [2.906, 4.525, 7.929], [0.067, 5.777, 17.615], [0.042, 10.028, 6.001], [9.33, 3.612, 11.667], [5.108, 6.885, 12.161], [6.75, 5.894, 5.272], [2.718, 5.636, 9.149], [5.838, 9.307, 12.047], [1.043, 8.726, 6.208], [5.547, 7.949, 9.772], [2.514, 9.02, 5.648], [9.442, 9.755, 8.334], [0.907, 1.59, 9.468], [4.476, 9.098, 7.552], [3.47, 8.882, 10.911], [7.927, 3.803, 6.586], [2.001, 10.459, 12.241], [8.487, 1.21, 6.783], [8.832, 5.099, 11.266], [2.194, 0.554, 9.664], [0.017, 8.71, 8.958], [1.221, 3.118, 10.01], [3.513, 2.834, 5.992], [8.372, 3.697, 15.66], [0.326, 2.907, 11.501], [0.571, 7.324, 5.547], [4.574, 1.642, 6.365], [4.758, 7.742, 8.386], [4.14, 3.815, 11.068], [1.202, 4.405, 12.179], [5.685, 0.874, 10.468], [4.99, 0.942, 13.193], [0.358, 5.767, 5.986], [10.374, 1.382, 10.73], [0.816, 9.007, 10.334], [5.62, 6.753, 7.448], [9.351, 6.058, 8.512], [1.348, 6.022, 9.98], [8.799, 5.048, 9.637], [4.083, 9.208, 5.971], [3.544, 5.179, 10.479], [1.017, 5.924, 11.591], [9.804, 0.37, 7.205], [9.594, 7.446, 9.262], [4.896, 7.964, 5.247], [0.142, 5.61, 7.607], [4.504, 1.344, 7.97], [7.497, 0.83, 12.458], [6.036, 5.445, 14.258], [0.369, 1.413, 7.91], [4.37, 0.25, 5.547], [5.993, 5.584, 12.644], [9.456, 5.36, 5.251], [9.926, 6.212, 11.749], [3.315, 7.041, 8.552], [2.141, 9.841, 10.764], [6.006, 0.406, 11.981], [8.207, 6.273, 7.398], [3.06, 4.377, 6.306], [7.349, 2.369, 6.994], [1.185, 6.825, 19.064], [9.897, 5.206, 23.697], [6.401, 8.013, 23.752], [6.419, 7.498, 18.19], [1.151, 9.164, 23.321], [9.899, 10.456, 23.698], [8.148, 3.914, 23.326], [8.006, 2.886, 14.288], [1.149, 7.695, 21.931], [1.148, 5.17, 21.739], [2.898, 5.207, 23.693], [8.953, 5.166, 15.303], [2.477, 1.095, 14.493], [2.899, 1.331, 22.223], [3.156, 8.184, 14.942], [8.151, 9.164, 23.326], [6.396, 2.764, 23.753], [6.398, 1.328, 22.228], [1.149, 3.915, 23.321], [8.147, 2.443, 21.939], [8.362, 3.406, 18.971], [2.9, 6.581, 22.223], [8.3, 5.313, 19.542], [4.658, 10.42, 21.74], [6.471, 1.106, 20.037], [2.9, 8.017, 23.748], [4.654, 5.171, 21.741], [4.65, 3.914, 23.323], [3.909, 3.34, 14.416], [2.966, 6.647, 20.12], [4.575, 10.247, 19.657], [8.15, 7.694, 21.937], [7.888, 9.017, 17.932], [6.962, 3.644, 16.528], [8.148, 5.167, 21.743], [1.166, 10.367, 19.407], [8.93, 9.843, 16.399], [5.015, 4.451, 15.679], [4.652, 7.695, 21.935], [9.897, 1.328, 22.226], [5.024, 5.904, 17.733], [4.526, 2.947, 16.992], [4.953, 0.803, 17.988], [0.372, 8.606, 19.346], [8.148, 10.418, 21.743], [7.908, 10.28, 19.585], [6.398, 5.205, 23.7], [9.76, 0.899, 19.998], [5.176, 3.411, 19.426], [10.362, 0.094, 17.556], [1.148, 10.42, 21.739], [9.794, 2.086, 18.177], [9.902, 8.016, 23.749], [6.32, 2.39, 18.161], [4.653, 9.164, 23.324], [1.147, 2.443, 21.932], [3.222, 2.589, 18.543], [9.623, 2.931, 16.377], [7.977, 1.055, 17.902], [9.916, 6.239, 20.12], [6.4, 6.578, 22.227], [4.65, 2.445, 21.934], [9.898, 6.579, 22.225], [6.4, 10.454, 23.702], [2.9, 10.457, 23.692], [1.32, 1.946, 18.336], [2.897, 2.767, 23.747], [9.736, 0.547, 14.497], [4.412, 5.304, 19.587], [3.084, 1.28, 20.114], [9.9, 2.766, 23.75], [7.9, 6.267, 17.852], [9.885, 6.417, 16.154], [6.161, 8.969, 19.67], [3.43, 5.614, 15.662], [2.913, 9.487, 19.029], [0.769, 6.473, 14.975], [1.363, 4.08, 14.634], [3.25, 2.649, 11.813], [3.571, 1.987, 13.376], [1.849, 6.983, 12.543], [9.242, 7.999, 15.895], [3.599, 7.197, 16.428], [2.73, 4.391, 18.929], [7.326, 0.192, 15.297], [1.632, 7.766, 14.111], [2.278, 7.357, 17.501], [6.411, 6.248, 19.992], [0.745, 9.252, 14.19], [5.052, 8.219, 16.783], [0.649, 2.181, 13.019], [0.948, 0.458, 13.592], [8.134, 1.161, 14.042], [4.72, 10.291, 15.574]]}, "structure_after_r2SCAN": {"cell_angstrom": [10.5, 10.5, 29.0], "elements": "Si Si Si O O O O O Si O O O O O O O O O Si O Si O O O Si O O O O O Si O Si O O Si Si O Si Si Si O O O Si O O O Si O O Si O Si Si O O O O O O O O Si O O O Si Si O Si Si Hf O O Hf Hf O Hf O O O O O O Hf O Hf O Hf Hf O O Hf Hf O O O O Hf O O Hf O O O O Hf Hf Hf O Hf O O O O O Hf O O O O O Hf O Hf Hf O Hf O O O Hf O Hf O O O O O Hf O O O Ge O O O O Sr O Ge O O Ge O O Ge O O O O O Ge Ge Sr", "tags": "1010001100100101101101001010101101011000111101100110110100011001010110001221222122211212222212121222111211211122111121211121212211112222212111211111111111111111111111", "positions_angstrom": [[4.912, 8.26, 11.221], [5.356, 6.507, 5.866], [5.4, 1.914, 9.16], [4.18, 5.397, 5.705], [1.628, 4.806, 5.633], [1.114, 8.47, 7.8], [4.775, 3.262, 9.692], [7.458, 5.584, 11.864], [8.049, 5.33, 6.078], [6.78, 2.412, 8.531], [5.272, 4.268, 12.091], [6.089, 2.103, 6.014], [2.906, 4.525, 7.929], [0.292, 5.764, 17.273], [0.042, 10.028, 6.001], [9.417, 3.654, 11.694], [5.135, 6.934, 12.133], [6.75, 5.894, 5.272], [2.701, 5.646, 9.126], [5.68, 9.405, 12.106], [1.043, 8.726, 6.208], [5.567, 7.993, 9.763], [2.514, 9.02, 5.648], [9.442, 9.755, 8.334], [0.914, 1.62, 9.465], [4.476, 9.098, 7.552], [3.452, 8.873, 10.822], [7.927, 3.803, 6.586], [1.989, 10.325, 12.245], [8.487, 1.21, 6.783], [8.867, 5.111, 11.249], [2.19, 0.571, 9.667], [0.017, 8.71, 8.958], [1.26, 3.158, 9.96], [3.513, 2.834, 5.992], [8.495, 3.659, 15.357], [0.432, 2.997, 11.481], [0.571, 7.324, 5.547], [4.574, 1.642, 6.365], [4.758, 7.742, 8.386], [4.153, 3.865, 11.013], [1.267, 4.515, 12.119], [5.533, 0.865, 10.39], [5.104, 1.194, 13.133], [0.358, 5.767, 5.986], [10.428, 1.446, 10.768], [0.786, 9.026, 10.33], [5.62, 6.753, 7.448], [9.351, 6.058, 8.512], [1.324, 6.064, 9.917], [8.839, 5.018, 9.624], [4.083, 9.208, 5.971], [3.525, 5.226, 10.467], [1.009, 6.017, 11.526], [9.804, 0.37, 7.205], [9.582, 7.45, 9.253], [4.896, 7.964, 5.247], [0.142, 5.61, 7.607], [4.504, 1.344, 7.97], [7.506, 0.839, 12.143], [6.106, 5.498, 14.185], [0.369, 1.413, 7.91], [4.37, 0.25, 5.547], [6.017, 5.624, 12.572], [9.456, 5.36, 5.251], [9.918, 6.261, 11.719], [3.315, 7.041, 8.552], [2.131, 9.829, 10.723], [5.948, 0.486, 11.884], [8.207, 6.273, 7.398], [3.06, 4.377, 6.306], [7.349, 2.369, 6.994], [1.306, 6.915, 18.709], [10.083, 5.023, 23.233], [6.587, 7.83, 23.289], [6.63, 7.382, 17.77], [1.337, 8.981, 22.858], [10.085, 10.273, 23.234], [8.334, 3.73, 22.862], [7.971, 2.892, 14.016], [1.335, 7.511, 21.467], [1.334, 4.987, 21.275], [3.084, 5.023, 23.229], [9.122, 5.094, 14.968], [2.616, 1.062, 14.41], [3.085, 1.147, 21.759], [3.224, 8.25, 14.598], [8.337, 8.98, 22.862], [6.582, 2.58, 23.29], [6.584, 1.144, 21.764], [1.335, 3.731, 22.857], [8.333, 2.259, 21.476], [8.68, 3.283, 18.604], [3.086, 6.397, 21.759], [8.52, 5.173, 19.098], [4.844, 10.236, 21.276], [6.684, 0.891, 19.569], [3.086, 7.833, 23.284], [4.84, 4.987, 21.277], [4.836, 3.731, 22.859], [3.752, 3.553, 14.304], [3.109, 6.365, 19.619], [4.712, 9.944, 19.249], [8.336, 7.51, 21.473], [7.991, 8.943, 17.429], [7.174, 3.635, 16.324], [8.334, 4.984, 21.279], [1.318, 10.251, 19.023], [9.135, 9.764, 15.856], [5.106, 4.503, 15.569], [4.838, 7.511, 21.471], [10.083, 1.145, 21.762], [5.382, 5.667, 17.349], [4.867, 2.643, 16.474], [5.005, 0.57, 17.617], [0.286, 8.6, 19.03], [8.334, 10.235, 21.279], [8.162, 10.104, 19.11], [6.584, 5.021, 23.236], [9.975, 0.806, 19.582], [5.37, 3.176, 18.988], [10.496, -0.054, 17.141], [1.334, 10.236, 21.275], [10.017, 1.95, 17.739], [10.088, 7.832, 23.285], [6.518, 2.168, 17.732], [4.839, 8.981, 22.86], [1.333, 2.26, 21.468], [3.48, 2.284, 18.015], [9.787, 2.857, 15.977], [8.201, 0.946, 17.466], [10.095, 6.138, 19.698], [6.586, 6.394, 21.763], [4.836, 2.261, 21.47], [10.084, 6.396, 21.761], [6.586, 10.271, 23.238], [3.086, 10.273, 23.228], [1.548, 1.722, 17.852], [3.083, 2.583, 23.283], [9.746, 0.616, 14.127], [4.607, 5.062, 19.12], [3.255, 1.051, 19.648], [10.086, 2.582, 23.286], [8.224, 6.226, 17.389], [9.819, 6.408, 15.948], [6.386, 8.765, 19.28], [3.478, 5.68, 15.588], [2.975, 9.1, 19.054], [0.794, 6.584, 14.801], [1.375, 4.252, 14.631], [3.301, 2.652, 11.709], [3.586, 2.134, 13.338], [1.8, 7.177, 12.378], [9.124, 7.893, 15.395], [3.532, 7.33, 16.104], [3.07, 4.138, 18.234], [7.402, 0.139, 14.943], [1.58, 7.901, 13.964], [2.175, 7.679, 17.086], [6.641, 6.084, 19.531], [0.756, 9.396, 14.347], [5.039, 8.153, 16.645], [0.896, 2.287, 12.974], [1.04, 0.55, 13.525], [8.128, 1.194, 13.715], [4.879, 10.18, 15.176]]}, "run_times": ["melt and quench of 2 cells with the learned potential PET-MAD, 64 runs (166 atoms): 2,012 to 7,295 s each on 4 vCPUs (AMD EPYC, Intel Xeon).", "r²SCAN relaxation, 128 runs (166 atoms): 103 to 1,021 s each on 16 vCPUs (AMD EPYC, Intel Xeon).", "HSE06 single point, 4 runs (166 atoms): 735 to 802 s each on 16 vCPUs (AMD EPYC, Intel Xeon)."]}